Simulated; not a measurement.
{"material": "amorphous Mg₀.₅Si₀.₅O₁.₂₉N₀.₁₄ on GaN", "family": "amorphous insulators on GaN and silicon carbide", "design": {"channel": "GaN", "host": "Mg", "guest": "Si", "share": 0.5, "nitrogen": 0.1}, "what": "one periodic stack of amorphous Mg₀.₅Si₀.₅O₁.₂₉N₀.₁₄ and GaN(0001), with two interfaces", "formula": "Ga120Mg27H18N128O78Si27", "method": "Quenched from the melt with the learned potential PET-MAD, and partly relaxed in r²SCAN with the channel's inner planes held. The barriers use this stack's line-up, HSE06 edges for the channel, and dielectric-dependent PBE0 edges for the vibrating glass. The channel is two mirrored halves, whose backs are capped with hydrogen and face each other across a gap.", "check_against_measurements": {"summary": "Barriers for holes were compared with 18 photoemission values from three groups, mostly of simple oxides on GaN. A change of insulator within one group's values was 0.63 eV off, against 1.03 eV for predicting no change, but among the metal oxides alone it was hardly better than predicting no change. Barriers for electrons failed the same check (1.6 eV off, no better than no change), and oxynitrides, the interface's own dipole and the other properties are unchecked.", "properties": {"barrier for holes": {"bar": "missed, with an error in a change of 0.63 eV, where 0.5 was allowed and predicting no change gives 1.03", "least_change_taken_as_resolved": "0.65 eV"}}, "failed": {"barrier for electrons": "an error in a change of 1.63 eV, against a bar of 0.50 and 1.60 for predicting no change"}}, "known_limit": "Against 12 measured cases on GaN and SiC, ten of this method's conduction edges were within about 0.8 eV, as often high as low. MgO's was about 3 eV too low, and that of an oxide of Al and Ti 1.5 eV too high. So a change in the barrier for electrons between insulators was no better than predicting none.", "caveats": ["By our own rule, a cell is partly crystallised if its cations' strongest Bragg peak is over half a perfect crystal's. Glassy ones have 0.15 to 0.4 of it, and some lie between.", "The hybrid's gaps of these glasses can miss those of real films by about 2 eV either way. Silica's is 9.9 eV against a measured 8.9 (Afanas'ev and Stesmans, 2000), and MgO's barriers on GaN are 2.3 eV for holes and 0.1 for electrons, against a measured 1.2 and 2.8 (Supardan and colleagues, 2019)."], "why_null": "On GaN, this method put the conduction edge about 3 eV too low for MgO, and 1.5 eV too high for an oxide of Al and Ti, so it gives no barrier for electrons for insulators like those.", "against_photoemission": "This very pair wasn't compared. In the check's MgO on GaN, the insulator's conduction edge over the channel's valence edge is 2.91 eV below one group's measured value, and the barrier for holes is 1.12 eV above one group's measured value. In the check's SiO₂ on GaN, the barrier for holes is within 0.1 eV of the median of 2 series of measurements (whose values span 1.2 eV). Nitrogen moves the valence edge, and this design may miss by another amount.", "quench_ps": 13.8, "partly_crystallised": false, "strongest_bragg_peak_of_the_cations": 0.191, "barriers_ev": {"electrons": null, "holes": 1.112}, "r2scan_gap_at_one_k_point_ev": 1.91, "largest_force_left_ev_angstrom": 0.058, "structure_from_learned_potential": {"lattice_angstrom": [[9.567, 5.524, 0.0], [-9.567, 5.524, 0.0], [0.0, 0.0, 47.293]], "sites_fractional": [["Ga", 0.9892, 0.4812, 0.5955], ["Ga", 0.1646, 0.837, 0.5957], ["Ga", 0.0009, 0.0033, 0.5898], ["Ga", 0.1637, 0.3304, 0.5915], ["Ga", 0.33, 0.6666, 0.5941], ["Ga", 0.3371, 0.1672, 0.5908], ["Ga", 0.4978, 0.5006, 0.5926], ["Ga", 0.6688, 0.8371, 0.5933], ["Ga", 0.4992, 0.9988, 0.593], ["Ga", 0.6646, 0.3387, 0.5962], ["Ga", 0.8371, 0.6688, 0.5935], ["Ga", 0.8368, 0.1868, 0.593], ["N", 0.1568, 0.6627, 0.583], ["N", 0.3314, 0.9959, 0.5788], ["N", 0.1706, 0.1682, 0.5788], ["N", 0.3313, 0.4998, 0.5801], ["N", 0.4998, 0.8323, 0.5803], ["N", 0.5025, 0.3369, 0.5793], ["N", 0.6675, 0.6675, 0.5805], ["N", 0.833, 0.0111, 0.5802], ["N", 0.663, 0.1714, 0.581], ["N", 0.8324, 0.4978, 0.5808], ["N", 0.0013, 0.8348, 0.5791], ["N", 0.0063, 0.3354, 0.5764], ["Ga", 0.1643, 0.6658, 0.54], ["Ga", 0.3325, 0.9985, 0.5381], ["Ga", 0.1676, 0.1674, 0.5376], ["Ga", 0.333, 0.5001, 0.5385], ["Ga", 0.4999, 0.8331, 0.5387], ["Ga", 0.5015, 0.3341, 0.5382], ["Ga", 0.6672, 0.6667, 0.5387], ["Ga", 0.8328, 0.002, 0.5385], ["Ga", 0.6661, 0.1678, 0.5389], ["Ga", 0.8333, 0.4991, 0.5392], ["Ga", 0.0008, 0.8327, 0.5381], ["Ga", 0.0008, 0.3339, 0.5368], ["N", 0.0, 0.5, 0.5248], ["N", 0.1667, 0.8333, 0.5248], ["N", 0.0, 0.0, 0.5248], ["N", 0.1667, 0.3333, 0.5248], ["N", 0.3333, 0.6667, 0.5248], ["N", 0.3333, 0.1667, 0.5248], ["N", 0.5, 0.5, 0.5248], ["N", 0.6667, 0.8333, 0.5248], ["N", 0.5, 0.0, 0.5248], ["N", 0.6667, 0.3333, 0.5248], ["N", 0.8333, 0.6667, 0.5248], ["N", 0.8333, 0.1667, 0.5248], ["Ga", 0.0, 0.5, 0.4834], ["Ga", 0.1667, 0.8333, 0.4834], ["Ga", 0.0, 0.0, 0.4834], ["Ga", 0.1667, 0.3333, 0.4834], ["Ga", 0.3333, 0.6667, 0.4834], ["Ga", 0.3333, 0.1667, 0.4834], ["Ga", 0.5, 0.5, 0.4834], ["Ga", 0.6667, 0.8333, 0.4834], ["Ga", 0.5, 0.0, 0.4834], ["Ga", 0.6667, 0.3333, 0.4834], ["Ga", 0.8333, 0.6667, 0.4834], ["Ga", 0.8333, 0.1667, 0.4834], ["N", 0.1667, 0.6667, 0.4699], ["N", 0.3333, 1.0, 0.4699], ["N", 0.1667, 0.1667, 0.4699], ["N", 0.3333, 0.5, 0.4699], ["N", 0.5, 0.8333, 0.4699], ["N", 0.5, 0.3333, 0.4699], ["N", 0.6667, 0.6667, 0.4699], ["N", 0.8333, 1.0, 0.4699], ["N", 0.6667, 0.1667, 0.4699], ["N", 0.8333, 0.5, 0.4699], ["N", 0.0, 0.8333, 0.4699], ["N", 1.0, 0.3333, 0.4699], ["Ga", 0.1667, 0.6667, 0.4285], ["Ga", 0.3333, 1.0, 0.4285], ["Ga", 0.1667, 0.1667, 0.4285], ["Ga", 0.3333, 0.5, 0.4285], ["Ga", 0.5, 0.8333, 0.4285], ["Ga", 0.5, 0.3333, 0.4285], ["Ga", 0.6667, 0.6667, 0.4285], ["Ga", 0.8333, 1.0, 0.4285], ["Ga", 0.6667, 0.1667, 0.4285], ["Ga", 0.8333, 0.5, 0.4285], ["Ga", 0.0, 0.8333, 0.4285], ["Ga", 1.0, 0.3333, 0.4285], ["N", 0.0, 0.5, 0.415], ["N", 0.1667, 0.8333, 0.415], ["N", 0.0, 0.0, 0.415], ["N", 0.1667, 0.3333, 0.415], ["N", 0.3333, 0.6667, 0.415], ["N", 0.3333, 0.1667, 0.415], ["N", 0.5, 0.5, 0.415], ["N", 0.6667, 0.8333, 0.415], ["N", 0.5, 0.0, 0.415], ["N", 0.6667, 0.3333, 0.415], ["N", 0.8333, 0.6667, 0.415], ["N", 0.8333, 0.1667, 0.415], ["Ga", 0.0, 0.5, 0.3736], ["Ga", 0.1667, 0.8333, 0.3736], ["Ga", 0.0, 0.0, 0.3736], ["Ga", 0.1667, 0.3333, 0.3736], ["Ga", 0.3333, 0.6667, 0.3736], ["Ga", 0.3333, 0.1667, 0.3736], ["Ga", 0.5, 0.5, 0.3736], ["Ga", 0.6667, 0.8333, 0.3736], ["Ga", 0.5, 0.0, 0.3736], ["Ga", 0.6667, 0.3333, 0.3736], ["Ga", 0.8333, 0.6667, 0.3736], ["Ga", 0.8333, 0.1667, 0.3736], ["N", 0.1667, 0.6667, 0.3601], ["N", 0.3333, 1.0, 0.3601], ["N", 0.1667, 0.1667, 0.3601], ["N", 0.3333, 0.5, 0.3601], ["N", 0.5, 0.8333, 0.3601], ["N", 0.5, 0.3333, 0.3601], ["N", 0.6667, 0.6667, 0.3601], ["N", 0.8333, 1.0, 0.3601], ["N", 0.6667, 0.1667, 0.3601], ["N", 0.8333, 0.5, 0.3601], ["N", 0.0, 0.8333, 0.3601], ["N", 1.0, 0.3333, 0.3601], ["H", 0.3333, 1.0, 0.3385], ["H", 0.1667, 0.1667, 0.3385], ["H", 0.3333, 0.5, 0.3385], ["H", 0.5, 0.8333, 0.3385], ["H", 0.6667, 0.6667, 0.3385], ["H", 0.6667, 0.1667, 0.3385], ["H", 0.8333, 0.5, 0.3385], ["H", 0.0, 0.8333, 0.3385], ["H", 1.0, 0.3333, 0.3385], ["Ga", 0.9947, 0.494, 0.0009], ["Ga", 0.1718, 0.8319, 0.9995], ["Ga", 0.0041, 0.0053, 0.0019], ["Ga", 0.1668, 0.3371, 0.0011], ["Ga", 0.3346, 0.6693, 0.0022], ["Ga", 0.3322, 0.1671, 0.0013], ["Ga", 0.4992, 0.5003, 0.999], ["Ga", 0.6661, 0.8328, 0.9963], ["Ga", 0.5047, 0.009, 0.999], ["Ga", 0.6647, 0.3349, 0.0022], ["Ga", 0.8342, 0.6644, 0.0018], ["Ga", 0.8371, 0.1659, 0.997], ["N", 0.1634, 0.662, 0.0134], ["N", 0.3351, 0.0001, 0.0136], ["N", 0.1705, 0.1718, 0.015], ["N", 0.3344, 0.5026, 0.0138], ["N", 0.5027, 0.8397, 0.0125], ["N", 0.4971, 0.3354, 0.0143], ["N", 0.6671, 0.6678, 0.0127], ["N", 0.8309, 0.9972, 0.0125], ["N", 0.6735, 0.1695, 0.0131], ["N", 0.8329, 0.4997, 0.0153], ["N", 0.0043, 0.8348, 0.0122], ["N", 0.9963, 0.3303, 0.0141], ["Ga", 0.1659, 0.6658, 0.055], ["Ga", 0.3341, 1.0, 0.0549], ["Ga", 0.1678, 0.1678, 0.0556], ["Ga", 0.3336, 0.4998, 0.0551], ["Ga", 0.5017, 0.8353, 0.0543], ["Ga", 0.4995, 0.3341, 0.0553], ["Ga", 0.6662, 0.6672, 0.0543], ["Ga", 0.8319, 0.9996, 0.0541], ["Ga", 0.6684, 0.1668, 0.0546], ["Ga", 0.8334, 0.4998, 0.0558], ["Ga", 0.001, 0.8337, 0.0547], ["Ga", 0.9986, 0.3321, 0.0549], ["N", 0.0, 0.5, 0.0685], ["N", 0.1667, 0.8333, 0.0685], ["N", 0.0, 0.0, 0.0685], ["N", 0.1667, 0.3333, 0.0685], ["N", 0.3333, 0.6667, 0.0685], ["N", 0.3333, 0.1667, 0.0685], ["N", 0.5, 0.5, 0.0685], ["N", 0.6667, 0.8333, 0.0685], ["N", 0.5, 0.0, 0.0685], ["N", 0.6667, 0.3333, 0.0685], ["N", 0.8333, 0.6667, 0.0685], ["N", 0.8333, 0.1667, 0.0685], ["Ga", 0.0, 0.5, 0.1098], ["Ga", 0.1667, 0.8333, 0.1098], ["Ga", 0.0, 0.0, 0.1098], ["Ga", 0.1667, 0.3333, 0.1098], ["Ga", 0.3333, 0.6667, 0.1098], ["Ga", 0.3333, 0.1667, 0.1098], ["Ga", 0.5, 0.5, 0.1098], ["Ga", 0.6667, 0.8333, 0.1098], ["Ga", 0.5, 0.0, 0.1098], ["Ga", 0.6667, 0.3333, 0.1098], ["Ga", 0.8333, 0.6667, 0.1098], ["Ga", 0.8333, 0.1667, 0.1098], ["N", 0.1667, 0.6667, 0.1234], ["N", 0.3333, 1.0, 0.1234], ["N", 0.1667, 0.1667, 0.1234], ["N", 0.3333, 0.5, 0.1234], ["N", 0.5, 0.8333, 0.1234], ["N", 0.5, 0.3333, 0.1234], ["N", 0.6667, 0.6667, 0.1234], ["N", 0.8333, 1.0, 0.1234], ["N", 0.6667, 0.1667, 0.1234], ["N", 0.8333, 0.5, 0.1234], ["N", 0.0, 0.8333, 0.1234], ["N", 1.0, 0.3333, 0.1234], ["Ga", 0.1667, 0.6667, 0.1648], ["Ga", 0.3333, 1.0, 0.1648], ["Ga", 0.1667, 0.1667, 0.1648], ["Ga", 0.3333, 0.5, 0.1648], ["Ga", 0.5, 0.8333, 0.1648], ["Ga", 0.5, 0.3333, 0.1648], ["Ga", 0.6667, 0.6667, 0.1648], ["Ga", 0.8333, 1.0, 0.1648], ["Ga", 0.6667, 0.1667, 0.1648], ["Ga", 0.8333, 0.5, 0.1648], ["Ga", 0.0, 0.8333, 0.1648], ["Ga", 1.0, 0.3333, 0.1648], ["N", 0.0, 0.5, 0.1783], ["N", 0.1667, 0.8333, 0.1783], ["N", 0.0, 0.0, 0.1783], ["N", 0.1667, 0.3333, 0.1783], ["N", 0.3333, 0.6667, 0.1783], ["N", 0.3333, 0.1667, 0.1783], ["N", 0.5, 0.5, 0.1783], ["N", 0.6667, 0.8333, 0.1783], ["N", 0.5, 0.0, 0.1783], ["N", 0.6667, 0.3333, 0.1783], ["N", 0.8333, 0.6667, 0.1783], ["N", 0.8333, 0.1667, 0.1783], ["Ga", 0.0, 0.5, 0.2197], ["Ga", 0.1667, 0.8333, 0.2197], ["Ga", 0.0, 0.0, 0.2197], ["Ga", 0.1667, 0.3333, 0.2197], ["Ga", 0.3333, 0.6667, 0.2197], ["Ga", 0.3333, 0.1667, 0.2197], ["Ga", 0.5, 0.5, 0.2197], ["Ga", 0.6667, 0.8333, 0.2197], ["Ga", 0.5, 0.0, 0.2197], ["Ga", 0.6667, 0.3333, 0.2197], ["Ga", 0.8333, 0.6667, 0.2197], ["Ga", 0.8333, 0.1667, 0.2197], ["N", 0.1667, 0.6667, 0.2332], ["N", 0.3333, 1.0, 0.2332], ["N", 0.1667, 0.1667, 0.2332], ["N", 0.3333, 0.5, 0.2332], ["N", 0.5, 0.8333, 0.2332], ["N", 0.5, 0.3333, 0.2332], ["N", 0.6667, 0.6667, 0.2332], ["N", 0.8333, 1.0, 0.2332], ["N", 0.6667, 0.1667, 0.2332], ["N", 0.8333, 0.5, 0.2332], ["N", 0.0, 0.8333, 0.2332], ["N", 1.0, 0.3333, 0.2332], ["H", 0.3333, 1.0, 0.2548], ["H", 0.1667, 0.1667, 0.2548], ["H", 0.3333, 0.5, 0.2548], ["H", 0.5, 0.8333, 0.2548], ["H", 0.6667, 0.6667, 0.2548], ["H", 0.6667, 0.1667, 0.2548], ["H", 0.8333, 0.5, 0.2548], ["H", 0.0, 0.8333, 0.2548], ["H", 1.0, 0.3333, 0.2548], ["Si", 0.8076, 0.4789, 0.9514], ["O", 0.8346, 0.4675, 0.9172], ["O", 0.1853, 0.6425, 0.9187], ["O", 0.1094, 0.7004, 0.7683], ["Si", 0.6759, 0.4036, 0.7731], ["Si", 0.8542, 0.683, 0.6647], ["O", 0.354, 0.6851, 0.9615], ["O", 0.5705, 0.5999, 0.8517], ["Mg", 0.3431, 0.7082, 0.8899], ["O", 0.1325, 0.332, 0.9631], ["Mg", 0.928, 0.0392, 0.8421], ["O", 0.4397, 0.7956, 0.7405], ["Mg", 0.6205, 0.7072, 0.8877], ["O", 0.3409, 0.1868, 0.8313], ["O", 0.1604, 0.4548, 0.783], ["O", 0.092, 0.1819, 0.9184], ["O", 0.9959, 0.1647, 0.7617], ["N", 0.9393, 0.6098, 0.681], ["O", 0.6978, 0.3799, 0.7397], ["O", 0.4101, 0.8766, 0.9218], ["Mg", 0.8304, 0.4021, 0.6631], ["Si", 0.5102, 0.1973, 0.9493], ["Mg", 0.7625, 0.7094, 0.758], ["Mg", 0.6254, 0.9691, 0.9318], ["Si", 0.1536, 0.3217, 0.7671], ["O", 0.1996, 0.9001, 0.635], ["O", 0.8765, 0.6757, 0.6309], ["O", 0.9451, 0.4695, 0.9624], ["O", 0.9642, 0.8871, 0.9198], ["O", 0.7218, 0.2565, 0.6915], ["O", 0.5388, 0.0688, 0.9599], ["N", 0.6424, 0.8091, 0.956], ["O", 0.9832, 0.4296, 0.8265], ["O", 0.2064, 0.2351, 0.7887], ["O", 0.6784, 0.5813, 0.6704], ["Si", 0.9798, 0.2627, 0.647], ["N", 0.4267, 0.8845, 0.8618], ["O", 0.3642, 0.3801, 0.882], ["Mg", 0.4103, 0.0257, 0.8945], ["O", 0.4757, 0.5179, 0.9601], ["Si", 0.3291, 0.8578, 0.831], ["O", 0.1083, 0.5584, 0.7196], ["O", 0.4811, 0.0016, 0.6317], ["O", 0.5408, 0.2599, 0.7828], ["O", 0.2178, 0.3716, 0.737], ["O", 0.7017, 0.2487, 0.8327], ["Mg", 0.501, 0.4157, 0.9123], ["O", 0.3559, 0.1962, 0.7239], ["N", 0.7068, 0.9556, 0.7678], ["Si", 0.8498, 0.9343, 0.6466], ["O", 0.643, 0.7311, 0.7322], ["Si", 0.0382, 0.8642, 0.8318], ["O", 0.4479, 0.9766, 0.8096], ["O", 0.473, 0.4664, 0.6318], ["O", 0.863, 0.1469, 0.9568], ["O", 0.3216, 0.654, 0.6316], ["O", 0.2156, 0.9772, 0.764], ["Si", 0.8102, 0.5675, 0.8928], ["O", 0.4536, 0.6391, 0.9139], ["O", 0.2359, 0.7211, 0.6784], ["Si", 0.3471, 0.1829, 0.6913], ["N", 0.8745, 0.846, 0.6738], ["Mg", 0.7253, 0.5711, 0.8311], ["O", 0.1335, 0.8093, 0.7175], ["O", 0.3013, 0.5584, 0.8626], ["O", 0.2885, 0.5002, 0.6757], ["Si", 0.36, 0.0292, 0.6425], ["O", 0.8201, 0.4281, 0.7896], ["Si", 0.2805, 0.7631, 0.9409], ["Mg", 0.792, 0.7569, 0.9382], ["Mg", 0.4039, 0.1199, 0.7544], ["O", 0.3379, 0.4237, 0.8254], ["Mg", 0.0704, 0.0267, 0.7739], ["O", 0.959, 0.8291, 0.7557], ["N", 0.6505, 0.3483, 0.9622], ["O", 0.8652, 0.0895, 0.6552], ["Mg", 0.1638, 0.0502, 0.9335], ["Si", 0.0246, 0.1812, 0.9489], ["O", 0.1245, 0.2913, 0.6312], ["Si", 0.3347, 0.6583, 0.6652], ["Si", 0.8306, 0.1242, 0.7633], ["O", 0.9311, 0.7023, 0.8237], ["O", 0.6496, 0.8922, 0.8931], ["O", 0.2068, 0.823, 0.9614], ["O", 0.7012, 0.8421, 0.6315], ["Si", 0.6816, 0.2382, 0.7245], ["O", 0.8133, 0.2135, 0.7373], ["O", 0.6344, 0.1125, 0.886], ["Si", 0.4032, 0.4933, 0.8567], ["Mg", 0.234, 0.6295, 0.7537], ["Mg", 0.4976, 0.1721, 0.8197], ["O", 0.3624, 0.1671, 0.6293], ["O", 0.1969, 0.8919, 0.835], ["Si", 0.6091, 0.9721, 0.8689], ["Mg", 0.6501, 0.7565, 0.6896], ["Mg", 0.1486, 0.4186, 0.7047], ["O", 0.3708, 0.0526, 0.6774], ["O", 0.2025, 0.1567, 0.6767], ["Mg", 0.1337, 0.3007, 0.8841], ["N", 0.6961, 0.6032, 0.9081], ["O", 0.9739, 0.6945, 0.8883], ["Mg", 0.6356, 0.9968, 0.8052], ["Mg", 0.1939, 0.5032, 0.8251], ["O", 0.9936, 0.908, 0.8628], ["O", 0.8326, 0.6323, 0.9624], ["Si", 0.0384, 0.8615, 0.8933], ["O", 0.4858, 0.2157, 0.9163], ["Si", 0.4876, 0.6615, 0.9471], ["N", 0.895, 0.3256, 0.6268], ["O", 0.9781, 0.339, 0.8894], ["Mg", 0.2905, 0.3444, 0.6555], ["O", 0.6656, 0.3815, 0.6365], ["O", 0.4626, 0.3342, 0.6763], ["O", 0.0399, 0.0531, 0.9644], ["O", 0.2416, 0.6988, 0.819], ["O", 0.1096, 0.2159, 0.8437], ["Si", 0.2462, 0.2506, 0.8234], ["Mg", 0.461, 0.9125, 0.7031], ["O", 0.0061, 0.9662, 0.8124], ["Si", 0.5729, 0.4374, 0.6528], ["O", 0.6793, 0.5458, 0.7831], ["Mg", 0.7948, 0.3032, 0.8733], ["Mg", 0.0347, 0.6166, 0.8051], ["O", 0.5383, 0.0956, 0.7308], ["Mg", 0.8137, 0.1367, 0.6943], ["O", 0.7599, 0.4729, 0.8645], ["O", 0.354, 0.1609, 0.9622], ["O", 0.6724, 0.954, 0.7099], ["Si", 0.0933, 0.6667, 0.6984], ["Si", 0.104, 0.8246, 0.7513], ["Si", 0.6098, 0.8575, 0.7394], ["Mg", 0.0946, 0.9682, 0.661], ["O", 0.719, 0.994, 0.8424], ["O", 0.4843, 0.7686, 0.6782], ["O", 0.991, 0.3124, 0.6796], ["O", 0.9936, 0.9901, 0.6284], ["O", 0.2042, 0.9591, 0.9001], ["Mg", 0.0185, 0.4615, 0.9211], ["O", 0.8223, 0.1895, 0.7944], ["Si", 0.8362, 0.3247, 0.8122]]}, "structure_after_r2scan": {"lattice_angstrom": [[9.567, 5.524, 0.0], [-9.567, 5.524, 0.0], [0.0, 0.0, 47.293]], "sites_fractional": [["Ga", 0.9893, 0.4806, 0.5956], ["Ga", 0.1649, 0.8365, 0.5957], ["Ga", 0.0013, 0.0025, 0.5902], ["Ga", 0.1635, 0.3299, 0.5917], ["Ga", 0.3298, 0.6659, 0.5943], ["Ga", 0.3373, 0.1666, 0.5908], ["Ga", 0.4981, 0.4999, 0.5928], ["Ga", 0.6697, 0.8366, 0.5934], ["Ga", 0.4995, 0.9985, 0.593], ["Ga", 0.6648, 0.3381, 0.5961], ["Ga", 0.8376, 0.668, 0.5935], ["Ga", 0.8371, 0.1863, 0.5931], ["N", 0.1574, 0.6625, 0.5829], ["N", 0.3319, 0.9957, 0.5787], ["N", 0.1707, 0.1679, 0.5789], ["N", 0.3316, 0.4993, 0.5802], ["N", 0.5001, 0.8316, 0.5805], ["N", 0.5028, 0.3365, 0.5792], ["N", 0.6679, 0.6669, 0.5805], ["N", 0.8338, 0.0107, 0.5803], ["N", 0.6636, 0.171, 0.5809], ["N", 0.8326, 0.4971, 0.5807], ["N", 0.0016, 0.8345, 0.5791], ["N", 0.0066, 0.3348, 0.5764], ["Ga", 0.1641, 0.6657, 0.5401], ["Ga", 0.3326, 0.9985, 0.5382], ["Ga", 0.1675, 0.1674, 0.5378], ["Ga", 0.333, 0.5, 0.5387], ["Ga", 0.4999, 0.833, 0.5389], ["Ga", 0.5016, 0.3342, 0.5383], ["Ga", 0.6672, 0.6666, 0.5388], ["Ga", 0.8329, 0.0021, 0.5387], ["Ga", 0.666, 0.1678, 0.539], ["Ga", 0.8333, 0.499, 0.5393], ["Ga", 0.0009, 0.8328, 0.5383], ["Ga", 0.001, 0.334, 0.5369], ["N", 0.0, 0.5, 0.5248], ["N", 0.1667, 0.8333, 0.5248], ["N", 0.0, 0.0, 0.5248], ["N", 0.1667, 0.3333, 0.5248], ["N", 0.3333, 0.6667, 0.5248], ["N", 0.3333, 0.1667, 0.5248], ["N", 0.5, 0.5, 0.5248], ["N", 0.6667, 0.8333, 0.5248], ["N", 0.5, 0.0, 0.5248], ["N", 0.6667, 0.3333, 0.5248], ["N", 0.8333, 0.6667, 0.5248], ["N", 0.8333, 0.1667, 0.5248], ["Ga", 0.0, 0.5, 0.4834], ["Ga", 0.1667, 0.8333, 0.4834], ["Ga", 0.0, 0.0, 0.4834], ["Ga", 0.1667, 0.3333, 0.4834], ["Ga", 0.3333, 0.6667, 0.4834], ["Ga", 0.3333, 0.1667, 0.4834], ["Ga", 0.5, 0.5, 0.4834], ["Ga", 0.6667, 0.8333, 0.4834], ["Ga", 0.5, 0.0, 0.4834], ["Ga", 0.6667, 0.3333, 0.4834], ["Ga", 0.8333, 0.6667, 0.4834], ["Ga", 0.8333, 0.1667, 0.4834], ["N", 0.1667, 0.6667, 0.4699], ["N", 0.3333, 1.0, 0.4699], ["N", 0.1667, 0.1667, 0.4699], ["N", 0.3333, 0.5, 0.4699], ["N", 0.5, 0.8333, 0.4699], ["N", 0.5, 0.3333, 0.4699], ["N", 0.6667, 0.6667, 0.4699], ["N", 0.8333, 1.0, 0.4699], ["N", 0.6667, 0.1667, 0.4699], ["N", 0.8333, 0.5, 0.4699], ["N", 0.0, 0.8333, 0.4699], ["N", 1.0, 0.3333, 0.4699], ["Ga", 0.1667, 0.6667, 0.4285], ["Ga", 0.3333, 1.0, 0.4285], ["Ga", 0.1667, 0.1667, 0.4285], ["Ga", 0.3333, 0.5, 0.4285], ["Ga", 0.5, 0.8333, 0.4285], ["Ga", 0.5, 0.3333, 0.4285], ["Ga", 0.6667, 0.6667, 0.4285], ["Ga", 0.8333, 1.0, 0.4285], ["Ga", 0.6667, 0.1667, 0.4285], ["Ga", 0.8333, 0.5, 0.4285], ["Ga", 0.0, 0.8333, 0.4285], ["Ga", 1.0, 0.3333, 0.4285], ["N", 0.0, 0.5, 0.415], ["N", 0.1667, 0.8333, 0.415], ["N", 0.0, 0.0, 0.415], ["N", 0.1667, 0.3333, 0.415], ["N", 0.3333, 0.6667, 0.415], ["N", 0.3333, 0.1667, 0.415], ["N", 0.5, 0.5, 0.415], ["N", 0.6667, 0.8333, 0.415], ["N", 0.5, 0.0, 0.415], ["N", 0.6667, 0.3333, 0.415], ["N", 0.8333, 0.6667, 0.415], ["N", 0.8333, 0.1667, 0.415], ["Ga", 0.0, 0.5, 0.3736], ["Ga", 0.1667, 0.8333, 0.3736], ["Ga", 0.0, 0.0, 0.3736], ["Ga", 0.1667, 0.3333, 0.3736], ["Ga", 0.3333, 0.6667, 0.3736], ["Ga", 0.3333, 0.1667, 0.3736], ["Ga", 0.5, 0.5, 0.3736], ["Ga", 0.6667, 0.8333, 0.3736], ["Ga", 0.5, 0.0, 0.3736], ["Ga", 0.6667, 0.3333, 0.3736], ["Ga", 0.8333, 0.6667, 0.3736], ["Ga", 0.8333, 0.1667, 0.3736], ["N", 0.1667, 0.6667, 0.3601], ["N", 0.3333, 1.0, 0.3601], ["N", 0.1667, 0.1667, 0.3601], ["N", 0.3333, 0.5, 0.3601], ["N", 0.5, 0.8333, 0.3601], ["N", 0.5, 0.3333, 0.3601], ["N", 0.6667, 0.6667, 0.3601], ["N", 0.8333, 1.0, 0.3601], ["N", 0.6667, 0.1667, 0.3601], ["N", 0.8333, 0.5, 0.3601], ["N", 0.0, 0.8333, 0.3601], ["N", 1.0, 0.3333, 0.3601], ["H", 0.3333, 1.0, 0.3385], ["H", 0.1667, 0.1667, 0.3385], ["H", 0.3333, 0.5, 0.3385], ["H", 0.5, 0.8333, 0.3385], ["H", 0.6667, 0.6667, 0.3385], ["H", 0.6667, 0.1667, 0.3385], ["H", 0.8333, 0.5, 0.3385], ["H", 0.0, 0.8333, 0.3385], ["H", 1.0, 0.3333, 0.3385], ["Ga", 0.9939, 0.4933, 0.0007], ["Ga", 0.1717, 0.8314, 0.9992], ["Ga", 0.0036, 0.0047, 0.0017], ["Ga", 0.1667, 0.3366, 0.0007], ["Ga", 0.3339, 0.6686, 0.002], ["Ga", 0.332, 0.1666, 0.0009], ["Ga", 0.4987, 0.5, 0.9991], ["Ga", 0.6651, 0.8317, 0.996], ["Ga", 0.5043, 0.0081, 0.9988], ["Ga", 0.664, 0.3341, 0.0019], ["Ga", 0.8335, 0.6635, 0.0016], ["Ga", 0.837, 0.1656, 0.9969], ["N", 0.163, 0.6615, 0.0133], ["N", 0.3349, 0.9997, 0.0135], ["N", 0.1704, 0.1714, 0.0148], ["N", 0.3337, 0.5022, 0.0139], ["N", 0.5019, 0.8391, 0.0125], ["N", 0.4967, 0.3348, 0.0142], ["N", 0.6669, 0.6672, 0.0128], ["N", 0.8305, 0.9967, 0.0124], ["N", 0.673, 0.169, 0.013], ["N", 0.8322, 0.4988, 0.0153], ["N", 0.0041, 0.8343, 0.0121], ["N", 0.9965, 0.3301, 0.0139], ["Ga", 0.1658, 0.6657, 0.0549], ["Ga", 0.3341, 0.0, 0.0547], ["Ga", 0.1679, 0.168, 0.0554], ["Ga", 0.3334, 0.4997, 0.055], ["Ga", 0.5016, 0.8354, 0.0542], ["Ga", 0.4993, 0.334, 0.0551], ["Ga", 0.6662, 0.6672, 0.0543], ["Ga", 0.8317, 0.9995, 0.054], ["Ga", 0.6684, 0.1667, 0.0544], ["Ga", 0.8332, 0.4997, 0.0557], ["Ga", 0.001, 0.8336, 0.0545], ["Ga", 0.9986, 0.3321, 0.0548], ["N", 0.0, 0.5, 0.0685], ["N", 0.1667, 0.8333, 0.0685], ["N", 0.0, 0.0, 0.0685], ["N", 0.1667, 0.3333, 0.0685], ["N", 0.3333, 0.6667, 0.0685], ["N", 0.3333, 0.1667, 0.0685], ["N", 0.5, 0.5, 0.0685], ["N", 0.6667, 0.8333, 0.0685], ["N", 0.5, 0.0, 0.0685], ["N", 0.6667, 0.3333, 0.0685], ["N", 0.8333, 0.6667, 0.0685], ["N", 0.8333, 0.1667, 0.0685], ["Ga", 0.0, 0.5, 0.1098], ["Ga", 0.1667, 0.8333, 0.1098], ["Ga", 0.0, 0.0, 0.1098], ["Ga", 0.1667, 0.3333, 0.1098], ["Ga", 0.3333, 0.6667, 0.1098], ["Ga", 0.3333, 0.1667, 0.1098], ["Ga", 0.5, 0.5, 0.1098], ["Ga", 0.6667, 0.8333, 0.1098], ["Ga", 0.5, 0.0, 0.1098], ["Ga", 0.6667, 0.3333, 0.1098], ["Ga", 0.8333, 0.6667, 0.1098], ["Ga", 0.8333, 0.1667, 0.1098], ["N", 0.1667, 0.6667, 0.1234], ["N", 0.3333, 1.0, 0.1234], ["N", 0.1667, 0.1667, 0.1234], ["N", 0.3333, 0.5, 0.1234], ["N", 0.5, 0.8333, 0.1234], ["N", 0.5, 0.3333, 0.1234], ["N", 0.6667, 0.6667, 0.1234], ["N", 0.8333, 1.0, 0.1234], ["N", 0.6667, 0.1667, 0.1234], ["N", 0.8333, 0.5, 0.1234], ["N", 0.0, 0.8333, 0.1234], ["N", 1.0, 0.3333, 0.1234], ["Ga", 0.1667, 0.6667, 0.1648], ["Ga", 0.3333, 1.0, 0.1648], ["Ga", 0.1667, 0.1667, 0.1648], ["Ga", 0.3333, 0.5, 0.1648], ["Ga", 0.5, 0.8333, 0.1648], ["Ga", 0.5, 0.3333, 0.1648], ["Ga", 0.6667, 0.6667, 0.1648], ["Ga", 0.8333, 1.0, 0.1648], ["Ga", 0.6667, 0.1667, 0.1648], ["Ga", 0.8333, 0.5, 0.1648], ["Ga", 0.0, 0.8333, 0.1648], ["Ga", 1.0, 0.3333, 0.1648], ["N", 0.0, 0.5, 0.1783], ["N", 0.1667, 0.8333, 0.1783], ["N", 0.0, 0.0, 0.1783], ["N", 0.1667, 0.3333, 0.1783], ["N", 0.3333, 0.6667, 0.1783], ["N", 0.3333, 0.1667, 0.1783], ["N", 0.5, 0.5, 0.1783], ["N", 0.6667, 0.8333, 0.1783], ["N", 0.5, 0.0, 0.1783], ["N", 0.6667, 0.3333, 0.1783], ["N", 0.8333, 0.6667, 0.1783], ["N", 0.8333, 0.1667, 0.1783], ["Ga", 0.0, 0.5, 0.2197], ["Ga", 0.1667, 0.8333, 0.2197], ["Ga", 0.0, 0.0, 0.2197], ["Ga", 0.1667, 0.3333, 0.2197], ["Ga", 0.3333, 0.6667, 0.2197], ["Ga", 0.3333, 0.1667, 0.2197], ["Ga", 0.5, 0.5, 0.2197], ["Ga", 0.6667, 0.8333, 0.2197], ["Ga", 0.5, 0.0, 0.2197], ["Ga", 0.6667, 0.3333, 0.2197], ["Ga", 0.8333, 0.6667, 0.2197], ["Ga", 0.8333, 0.1667, 0.2197], ["N", 0.1667, 0.6667, 0.2332], ["N", 0.3333, 1.0, 0.2332], ["N", 0.1667, 0.1667, 0.2332], ["N", 0.3333, 0.5, 0.2332], ["N", 0.5, 0.8333, 0.2332], ["N", 0.5, 0.3333, 0.2332], ["N", 0.6667, 0.6667, 0.2332], ["N", 0.8333, 1.0, 0.2332], ["N", 0.6667, 0.1667, 0.2332], ["N", 0.8333, 0.5, 0.2332], ["N", 0.0, 0.8333, 0.2332], ["N", 1.0, 0.3333, 0.2332], ["H", 0.3333, 1.0, 0.2548], ["H", 0.1667, 0.1667, 0.2548], ["H", 0.3333, 0.5, 0.2548], ["H", 0.5, 0.8333, 0.2548], ["H", 0.6667, 0.6667, 0.2548], ["H", 0.6667, 0.1667, 0.2548], ["H", 0.8333, 0.5, 0.2548], ["H", 0.0, 0.8333, 0.2548], ["H", 1.0, 0.3333, 0.2548], ["Si", 0.8053, 0.477, 0.9513], ["O", 0.8322, 0.4647, 0.9172], ["O", 0.1814, 0.638, 0.9189], ["O", 0.1035, 0.6955, 0.7685], ["Si", 0.6693, 0.397, 0.7733], ["Si", 0.8556, 0.6806, 0.6646], ["O", 0.3519, 0.6825, 0.9615], ["O", 0.5648, 0.5962, 0.8514], ["Mg", 0.3358, 0.6989, 0.8895], ["O", 0.1335, 0.3302, 0.9627], ["Mg", 0.9243, 0.0329, 0.8423], ["O", 0.4356, 0.7888, 0.7401], ["Mg", 0.6157, 0.7008, 0.8877], ["O", 0.3324, 0.1758, 0.8313], ["O", 0.1575, 0.4483, 0.7823], ["O", 0.0875, 0.1783, 0.918], ["O", 0.989, 0.1576, 0.7623], ["N", 0.9428, 0.6078, 0.6802], ["O", 0.6926, 0.3728, 0.7399], ["O", 0.4076, 0.8718, 0.9217], ["Mg", 0.8314, 0.3979, 0.6638], ["Si", 0.5087, 0.1941, 0.9491], ["Mg", 0.7563, 0.7048, 0.7589], ["Mg", 0.6234, 0.9666, 0.9308], ["Si", 0.1479, 0.3131, 0.7668], ["O", 0.2003, 0.8995, 0.6347], ["O", 0.8766, 0.6747, 0.6307], ["O", 0.9429, 0.4677, 0.9624], ["O", 0.9646, 0.8831, 0.9199], ["O", 0.7175, 0.2512, 0.6917], ["O", 0.5367, 0.0658, 0.9598], ["N", 0.6401, 0.8065, 0.9558], ["O", 0.978, 0.4222, 0.8261], ["O", 0.2006, 0.2278, 0.7887], ["O", 0.6802, 0.5782, 0.6704], ["Si", 0.9792, 0.2607, 0.6472], ["N", 0.4235, 0.8749, 0.8615], ["O", 0.3637, 0.3731, 0.8814], ["Mg", 0.4077, 0.0184, 0.8942], ["O", 0.4735, 0.5166, 0.9606], ["Si", 0.3251, 0.8485, 0.8308], ["O", 0.1082, 0.5561, 0.7198], ["O", 0.4822, 0.0028, 0.6316], ["O", 0.5353, 0.2529, 0.7831], ["O", 0.2095, 0.3559, 0.7363], ["O", 0.6956, 0.2432, 0.8331], ["Mg", 0.5026, 0.4072, 0.9106], ["O", 0.3582, 0.1954, 0.7241], ["N", 0.7023, 0.9486, 0.7678], ["Si", 0.8519, 0.9326, 0.6468], ["O", 0.6396, 0.7252, 0.7322], ["Si", 0.0345, 0.8574, 0.832], ["O", 0.4426, 0.9685, 0.8094], ["O", 0.474, 0.4656, 0.6319], ["O", 0.8634, 0.1471, 0.957], ["O", 0.3131, 0.6503, 0.6318], ["O", 0.2104, 0.9723, 0.7638], ["Si", 0.8082, 0.5639, 0.8928], ["O", 0.4498, 0.6352, 0.9139], ["O", 0.2405, 0.7233, 0.6795], ["Si", 0.3472, 0.1816, 0.6916], ["N", 0.875, 0.843, 0.6738], ["Mg", 0.72, 0.5637, 0.8309], ["O", 0.1298, 0.806, 0.7177], ["O", 0.2912, 0.5449, 0.8627], ["O", 0.2843, 0.4969, 0.6758], ["Si", 0.3599, 0.0288, 0.6425], ["O", 0.8132, 0.4227, 0.79], ["Si", 0.2783, 0.7595, 0.9408], ["Mg", 0.7903, 0.7547, 0.9379], ["Mg", 0.3999, 0.1134, 0.7545], ["O", 0.3353, 0.4161, 0.8251], ["Mg", 0.0644, 0.0201, 0.774], ["O", 0.953, 0.8232, 0.7557], ["N", 0.6484, 0.3457, 0.9619], ["O", 0.8663, 0.0876, 0.6553], ["Mg", 0.1616, 0.047, 0.933], ["Si", 0.0237, 0.1793, 0.9487], ["O", 0.1248, 0.2916, 0.6314], ["Si", 0.3337, 0.6555, 0.6653], ["Si", 0.8244, 0.1176, 0.7635], ["O", 0.9254, 0.6961, 0.8239], ["O", 0.6495, 0.8872, 0.893], ["O", 0.2056, 0.8209, 0.9613], ["O", 0.7043, 0.8423, 0.6314], ["Si", 0.6762, 0.2312, 0.7247], ["O", 0.8081, 0.2067, 0.7374], ["O", 0.6295, 0.1037, 0.8861], ["Si", 0.3984, 0.4859, 0.8564], ["Mg", 0.2312, 0.6279, 0.7544], ["Mg", 0.4909, 0.1633, 0.8199], ["O", 0.3627, 0.1665, 0.6291], ["O", 0.1916, 0.8807, 0.8352], ["Si", 0.6056, 0.964, 0.8687], ["Mg", 0.6514, 0.7536, 0.6899], ["Mg", 0.1458, 0.4148, 0.7052], ["O", 0.3684, 0.0508, 0.6773], ["O", 0.2026, 0.156, 0.6769], ["Mg", 0.1295, 0.2997, 0.8838], ["N", 0.694, 0.5994, 0.9081], ["O", 0.9724, 0.6894, 0.8883], ["Mg", 0.6299, 0.988, 0.8052], ["Mg", 0.1874, 0.4932, 0.8246], ["O", 0.9917, 0.9026, 0.8631], ["O", 0.8304, 0.6302, 0.9624], ["Si", 0.0375, 0.8564, 0.8934], ["O", 0.4855, 0.2106, 0.9159], ["Si", 0.4852, 0.6584, 0.947], ["N", 0.8954, 0.3237, 0.6267], ["O", 0.9715, 0.3334, 0.8899], ["Mg", 0.2909, 0.3434, 0.6558], ["O", 0.6658, 0.3796, 0.6362], ["O", 0.463, 0.332, 0.6762], ["O", 0.0388, 0.0513, 0.9642], ["O", 0.2392, 0.6902, 0.8184], ["O", 0.1051, 0.2118, 0.8436], ["Si", 0.2407, 0.243, 0.8233], ["Mg", 0.4555, 0.9032, 0.703], ["O", 0.0033, 0.9604, 0.8127], ["Si", 0.5737, 0.4353, 0.6528], ["O", 0.6723, 0.539, 0.7833], ["Mg", 0.7885, 0.2959, 0.8735], ["Mg", 0.0295, 0.6108, 0.8053], ["O", 0.5333, 0.0879, 0.7307], ["Mg", 0.8093, 0.1317, 0.6944], ["O", 0.756, 0.4679, 0.8647], ["O", 0.3528, 0.1587, 0.9619], ["O", 0.669, 0.9476, 0.7098], ["Si", 0.0939, 0.6649, 0.6987], ["Si", 0.0983, 0.8195, 0.7514], ["Si", 0.606, 0.8511, 0.7393], ["Mg", 0.0954, 0.965, 0.6618], ["O", 0.7154, 0.9874, 0.8422], ["O", 0.486, 0.7637, 0.6773], ["O", 0.9878, 0.3106, 0.6797], ["O", 0.9958, 0.9894, 0.6287], ["O", 0.2034, 0.9544, 0.8998], ["Mg", 0.0144, 0.4574, 0.9212], ["O", 0.8129, 0.1833, 0.7942], ["Si", 0.829, 0.3183, 0.8123]]}, "definitions": "The barrier for holes is the channel's valence edge less the insulator's, and that for electrons is the insulator's conduction edge less the channel's. By our own rule, the glass's valence edge passes over one filled level for every 20 anions, which in oxides usually puts it 0.2 to 0.7 eV under the highest, and with nitrogen can put it further. Its conduction edge passes over up to as many empty levels that are spread over fewer than ten atoms.", "run_times": ["r²SCAN and HSE06 on the channel's crystal (4 atoms): 11 s on 16 vCPUs (Intel Xeon).", "melt, quench and vibrations of the glass with PET-MAD, 6 runs (126 atoms): 2,773 to 2,915 s each on 4 vCPUs (AMD EPYC).", "r²SCAN relaxation of the glass in the DFT code, 6 runs (126 atoms): 111 to 414 s each on 16 vCPUs (AMD EPYC).", "levels of the glass in the DFT code, once with HSE06 and twice with dielectric-dependent PBE0, 6 runs (126 atoms): 285 to 457 s each on 16 vCPUs (AMD EPYC).", "melt and quench of the insulator on the channel with PET-MAD, 10 runs (308 atoms): 1,350 to 2,013 s each on 16 vCPUs (AMD EPYC).", "r²SCAN relaxation of the stack in the DFT code, 10 runs (398 atoms): 383 to 1,468 s each on 16 vCPUs (Intel Xeon)."]}